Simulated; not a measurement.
{"formula": "BaCrThN4", "space_group": "P2_1/m", "property": "refractive index and optical absorption", "method": {"name": "r²SCAN by independent particles, moved to HSE06's gap, without excitons, local fields, phonons or spin–orbit coupling", "program": "dft", "known_error": "In our tests on 54 crystals with direct gaps over 1.2 eV, it missed the refractive index measured below the gap by 3% on average, while Abbe numbers were about a quarter too high, and absorption near the edge was often only half the measured."}, "notes": ["The onsets share the error of HSE06's gap. In our tests on eight compounds of Cr, Fe, Co or Ni without moments, HSE06's gap was always wider than the measured one, by 0.5 to 2.3 eV, about as much as it lay above plain r²SCAN's.", "Coordinates of k are in the reciprocal axes of the conventional cell.", "The remaining notes are on the crystal's structure and ground state.", "The gap in r²SCAN is typically 20 to 30% too narrow, by our tests."], "structure": {"cell": {"a": 5.927, "b": 5.608, "c": 7.482, "beta": 106.68}, "sites": [["Ba", "2e", 0.2208, 0.25, 0.425], ["Cr", "2e", 0.7283, 0.25, 0.8245], ["Th", "2e", 0.2674, 0.25, 0.9429], ["N", "2e", 0.9105, 0.25, 0.0471], ["N", "2e", 0.9141, 0.25, 0.6827], ["N", "4f", 0.4583, 0.5088, 0.2022]], "relaxed_in": "r²SCAN", "starting_structure": "a calculated one from the Alexandria database"}, "values": {"refractive_index_at_long_wavelengths": 2.51, "electronic_permittivity": 6.28, "refractive_index_at_589_nm": 2.68, "refractive_index_at_589_nm_by_polarisation": {"nearly perpendicular to the ab plane": 2.57, "along b": 2.63, "at 6° from a": 2.82}, "birefringence_at_long_wavelengths": 0.197, "birefringence_at_589_nm": 0.252, "abbe_number": 10, "onset_of_direct_absorption_at_1_per_μm_eV": 2.93, "onset_above_band_gap_eV": 0.24, "onset_of_direct_absorption_at_10_per_μm_eV": 3.24, "direct_absorption_at_589_nm_per_μm": 0, "efficiency_of_an_ideal_solar_cell_0.5_μm_thick_by_direct_absorption_percent": 4.9}, "ground_state": {"method": "r²SCAN", "program": "dft", "energy_above_hull_meV_per_atom": 6, "magnetic_order": "none"}, "notes_on_the_results": {"notes": ["Every transition is moved up by 0.81 eV, which makes the least direct gap 2.93 eV, as in HSE06. The band gap in HSE06 is 2.69 eV, and without phonons nothing is absorbed between the two.", "The transition across r²SCAN's least direct gap, at a point near k = (0, 0.39, 0), is weak: its Kane energy 2|p|²/m is 0.37 eV, as a mean over polarisations. That is summed over the 2 transitions within about 0.03 eV of the lowest. The first transition at that point whose mean Kane energy is 1 eV or more lies 1.70 eV higher.", "The polarisations' onsets lie close together: their spread, from where one reaches 1 per μm to where all do, is 0.04 eV.", "Up to 10 eV, the mean ε₂, smoothed by 0.1 eV, has a peak of 8.6 at 6.4 eV.", "Sunlight (AM1.5G) offers 4.1 mA/cm² above the band gap of 2.69 eV, of which a film 500 nm thick on a mirror, with no reflection at its front, absorbs 2.2 by direct transitions. With only the radiative loss of a perfect absorber with that gap, a film's efficiency would be 4.9%."]}, "run_times": {"this_property": ["HSE06 single point with band energies (14 atoms, 40 k-points, bands at 9 k-points): 31 s on 16 vCPUs (Intel Xeon).", "r²SCAN single point with independent-particle optics (14 atoms, 72 k-points, 36-point k-mesh for the optics, 149 bands, k·p interpolation between the k-points): 35 s on 4 vCPUs (AMD EPYC).", "r²SCAN single point with independent-particle optics (14 atoms, 72 k-points, 1 k-point for the optics, 66 empty bands): 15 s on 4 vCPUs (AMD EPYC).", "Together these used 12 vCPU-minutes."]}}